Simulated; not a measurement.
{"formula": "TiH2", "space_group": "Fm-3m", "property": "magnetic order and moments", "units": {"net spin moment": "μB per formula unit"}, "notes": ["A ground state's magnetic order is among collinear orders.", "A ground state's net spin moment is of the spins alone.", "A hybrid's magnetic order is among a few collinear orders from r²SCAN's search.", "The starting structure is a calculated one from the Materials Project, with 3 atoms in the primitive cell.", "Each ground state has the lowest of a few collinear magnetic orders, which needn't be the real crystal's.", "A method without structure_from relaxed the crystal itself. Its time sums all of its runs on this crystal, with any search of magnetic orders. A method with structure_from starts from that ground state, whose runs its time leaves out, and so does one with relaxed_again_from, which then relaxes the crystal by its own method. Runs on elements and free atoms, which many crystals share, are mostly left out too. Machines differ, so like runs' times can differ severalfold. K-points are counted before symmetry."], "calculated": {"the local density approximation": [{"method": "LDA", "program": "our DFT code", "values": {"magnetic order": "none", "net spin moment": 0.0}, "vCPU_hours": 0.04, "longest_run": "Our DFT code, LDA relaxation (3 atoms, 12×12×12 k-mesh, 7 steps): 3 s on 4 vCPUs (AMD EPYC)"}], "GGAs": [{"method": "AM05", "program": "VASP 6.6.1", "values": {"magnetic order": "none", "net spin moment": 0.0}}, {"method": "BLYP", "program": "our DFT code", "values": {"magnetic order": "none", "net spin moment": 0.0}, "vCPU_hours": 0.062, "longest_run": "Our DFT code, BLYP single point (3 atoms, 432 k-points, spin-polarised): 6 s on 4 vCPUs (AMD EPYC)"}, {"method": "PBE", "program": "VASP 6.6.1", "values": {"magnetic order": "none", "net spin moment": 0.0}}, {"method": "PBE", "program": "our DFT code", "values": {"magnetic order": "none", "net spin moment": 0.0}, "vCPU_hours": 0.057, "longest_run": "Our DFT code, PBE relaxation (3 atoms, 21×21×21 k-mesh, spin-polarised, 5 steps): 6 s on 4 vCPUs (AMD EPYC)"}, {"method": "PBEsol", "program": "our DFT code", "values": {"magnetic order": "none", "net spin moment": 0.0}, "vCPU_hours": 0.053, "longest_run": "Our DFT code, PBEsol relaxation (3 atoms, 21×21×21 k-mesh, spin-polarised, 5 steps): 5 s on 4 vCPUs (AMD EPYC)"}, {"method": "PBEsol", "program": "VASP 6.6.1", "values": {"magnetic order": "none", "net spin moment": 0.0}}, {"method": "revPBE", "program": "our DFT code", "qualified_as": {"magnetic order": "undecided"}, "values": {"magnetic order": "ferromagnetic", "net spin moment": 0.09}, "vCPU_hours": 0.064, "longest_run": "Our DFT code, revPBE single point (3 atoms, 432 k-points, spin-polarised): 6 s on 4 vCPUs (AMD EPYC)"}, {"method": "RPBE", "program": "our DFT code", "qualified_as": {"magnetic order": "undecided"}, "values": {"magnetic order": "ferromagnetic", "net spin moment": 0.11}, "vCPU_hours": 0.051, "longest_run": "Our DFT code, RPBE relaxation (3 atoms, 21×21×21 k-mesh, spin-polarised, 5 steps): 6 s on 4 vCPUs (AMD EPYC)"}], "GGAs with dispersion forces": [{"method": "BEEF-vdW", "program": "VASP 6.6.1", "qualified_as": {"magnetic order": "undecided"}, "values": {"magnetic order": "ferromagnetic", "net spin moment": 0.09}}, {"method": "optB86b-vdW", "program": "VASP 6.6.1", "values": {"magnetic order": "none", "net spin moment": 0.0}}, {"method": "optB88-vdW", "program": "VASP 6.6.1", "values": {"magnetic order": "none", "net spin moment": 0.0}}, {"method": "PBE+D3", "program": "our DFT code", "values": {"magnetic order": "none", "net spin moment": 0.0}, "vCPU_hours": 0.041, "longest_run": "Our DFT code, PBE+D3 relaxation (3 atoms, 22×22×22 k-mesh, 4 steps): 4 s on 4 vCPUs (AMD EPYC)"}, {"method": "rev-vdW-DF2", "program": "VASP 6.6.1", "values": {"magnetic order": "none", "net spin moment": 0.0}}, {"method": "revPBE+D3", "program": "our DFT code", "values": {"magnetic order": "none", "net spin moment": 0.0}, "vCPU_hours": 0.04, "longest_run": "Our DFT code, revPBE+D3 relaxation (3 atoms, 22×22×22 k-mesh, 4 steps): 4 s on 4 vCPUs (AMD EPYC)"}, {"method": "rVV10", "program": "VASP 6.6.1", "values": {"magnetic order": "none", "net spin moment": 0.0}}, {"method": "vdW-DF-cx", "program": "VASP 6.6.1", "values": {"magnetic order": "none", "net spin moment": 0.0}}, {"method": "vdW-DF2", "program": "VASP 6.6.1", "qualified_as": {"magnetic order": "undecided"}, "values": {"magnetic order": "ferromagnetic", "net spin moment": 0.09}}, {"method": "vdW-DF3-opt2", "program": "VASP 6.6.1", "values": {"magnetic order": "none", "net spin moment": 0.0}}], "meta-GGAs": [{"method": "LAK", "program": "VASP 6.6.1", "qualified_as": {"magnetic order": "undecided"}, "values": {"magnetic order": "ferromagnetic", "net spin moment": 0.24}}, {"method": "MS2", "program": "VASP 6.6.1", "qualified_as": {"magnetic order": "undecided"}, "notes": ["In our tests on magnetic metals, MS2's runs in VASP on one structure settled in states up to 0.17 eV per atom apart."], "values": {"magnetic order": "ferromagnetic", "net spin moment": 0.1}}, {"method": "OFR2", "program": "VASP 6.6.1", "values": {"magnetic order": "none", "net spin moment": 0.0}}, {"method": "revTPSS", "program": "VASP 6.6.1", "values": {"magnetic order": "none", "net spin moment": 0.0}}, {"method": "r²SCAN", "program": "our DFT code", "qualified_as": {"magnetic order": "undecided"}, "values": {"magnetic order": "ferromagnetic", "net spin moment": 0.22}, "vCPU_hours": 0.056, "longest_run": "Our DFT code, r²SCAN relaxation (3 atoms, 21×21×21 k-mesh, spin-polarised, 4 steps): 7 s on 4 vCPUs (AMD EPYC)"}, {"method": "r²SCAN", "program": "VASP 6.6.1", "qualified_as": {"magnetic order": "undecided"}, "values": {"magnetic order": "ferromagnetic", "net spin moment": 0.25}}, {"method": "r²SCAN", "program": "ABINIT 10.8.3", "qualified_as": {"magnetic order": "undecided"}, "values": {"magnetic order": "ferromagnetic", "net spin moment": 0.25}}, {"method": "r²SCAN+D3", "program": "our DFT code", "qualified_as": {"magnetic order": "undecided"}, "values": {"magnetic order": "ferromagnetic", "net spin moment": 0.21}, "vCPU_hours": 0.051, "longest_run": "Our DFT code, r²SCAN+D3 relaxation (3 atoms, 21×21×21 k-mesh, spin-polarised, 5 steps): 7 s on 4 vCPUs (AMD EPYC)"}, {"method": "r²SCAN+D4", "program": "our DFT code", "qualified_as": {"magnetic order": "undecided"}, "values": {"magnetic order": "ferromagnetic", "net spin moment": 0.21}, "vCPU_hours": 0.05, "longest_run": "Our DFT code, r²SCAN+D4 relaxation (3 atoms, 21×21×21 k-mesh, spin-polarised, 5 steps): 7 s on 4 vCPUs (AMD EPYC)"}, {"method": "r²SCAN+rVV10", "program": "our DFT code", "qualified_as": {"magnetic order": "undecided"}, "values": {"magnetic order": "ferromagnetic", "net spin moment": 0.22}, "vCPU_hours": 0.096, "longest_run": "Our DFT code, r²SCAN+rVV10 relaxation (3 atoms, 21×21×21 k-mesh, spin-polarised, 5 steps): 11 s on 16 vCPUs (Intel Xeon)"}, {"method": "SCAN", "program": "VASP 6.6.1", "qualified_as": {"magnetic order": "undecided"}, "values": {"magnetic order": "ferromagnetic", "net spin moment": 0.23}}], "hybrid functionals": [{"method": "B3LYP", "program": "our DFT code", "qualified_as": {"magnetic order": "its energy against the other sort of order wasn't established"}, "values": {"magnetic order": "ferromagnetic", "net spin moment": 0.3}, "vCPU_hours": 1.2, "longest_run": "Our DFT code, B3LYP relaxation (3 atoms, 10×10×10 k-mesh, spin-polarised, 4 steps): 1.9 min on 16 vCPUs (Intel Xeon)"}, {"method": "HSE06", "program": "our DFT code", "qualified_as": {"magnetic order": "its energy against the other sort of order wasn't established"}, "values": {"magnetic order": "ferromagnetic", "net spin moment": 0.32}, "vCPU_hours": 1.0, "longest_run": "Our DFT code, HSE06 single point (3 atoms, 10×10×10 k-mesh, spin-polarised): 59 s on 16 vCPUs (Intel Xeon)"}, {"method": "HSE06", "program": "VASP 6.6.1", "qualified_as": {"magnetic order": "its energy against the other sort of order wasn't established"}, "values": {"magnetic order": "ferromagnetic", "net spin moment": 0.3}}, {"method": "HSE06+D3", "program": "our DFT code", "qualified_as": {"magnetic order": "its energy against the other sort of order wasn't established"}, "values": {"magnetic order": "ferromagnetic", "net spin moment": 0.32}, "vCPU_hours": 1.3, "longest_run": "Our DFT code, HSE06+D3 relaxation (3 atoms, 10×10×10 k-mesh, 5 steps): 81 s on 16 vCPUs (Intel Xeon)"}, {"method": "HSEsol", "program": "our DFT code", "qualified_as": {"magnetic order": "its energy against the other sort of order wasn't established"}, "caution": "Some of these results are doubtful; see the notes after them.", "values": {"magnetic order": "ferromagnetic", "net spin moment": 0.32}, "vCPU_hours": 0.97, "longest_run": "Our DFT code, HSEsol relaxation (3 atoms, 10×10×10 k-mesh, spin-polarised, 5 steps): 2.0 min on 16 vCPUs (AMD EPYC)", "notes_on_the_results": {"notes": ["A second start, from d or f orbitals that a U had ordered, didn't converge. So a lower state with a gap may have been missed, which can lie 0.1 eV per atom or more below this one."]}}, {"method": "PBE0", "program": "our DFT code", "qualified_as": {"magnetic order": "its energy against the other sort of order wasn't established"}, "values": {"magnetic order": "ferromagnetic", "net spin moment": 0.3}, "vCPU_hours": 1.6, "longest_run": "Our DFT code, PBE0 single point (3 atoms, 10×10×10 k-mesh, spin-polarised): 2.5 min on 16 vCPUs (Intel Xeon)"}, {"method": "r²SCAN0", "program": "our DFT code", "qualified_as": {"magnetic order": "its energy against the other sort of order wasn't established"}, "caution": "Some of these results are doubtful; see the notes after them.", "values": {"magnetic order": "ferromagnetic", "net spin moment": 0.31}, "vCPU_hours": 0.74, "longest_run": "Our DFT code, r²SCAN0 relaxation (3 atoms, 10×10×10 k-mesh, spin-polarised, 4 steps): 48 s on 16 vCPUs (AMD EPYC)", "notes_on_the_results": {"notes": ["A second start, from d or f orbitals that a U had ordered, didn't converge. So a lower state with a gap may have been missed, which can lie 0.1 eV per atom or more below this one."]}}, {"method": "r²SCANh", "program": "our DFT code", "qualified_as": {"magnetic order": "its energy against the other sort of order wasn't established"}, "values": {"magnetic order": "ferromagnetic", "net spin moment": 0.32}, "vCPU_hours": 2.1, "longest_run": "Our DFT code, r²SCANh relaxation (3 atoms, 10×10×10 k-mesh, spin-polarised, 4 steps): 4.2 min on 16 vCPUs (AMD EPYC)"}]}, "without_a_value": [{"methods": ["r²SCAN-L in VASP"], "why": "Our set-up doesn't run it."}]}